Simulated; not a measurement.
{"formula": "C4H14F4N2Si", "space_group": "P2_1/c", "property": "band gap", "method": {"name": "HSE06, without phonons or spin–orbit coupling, but for the values that name the coupling", "program": "dft", "known_error": "In our tests on crystals of molecules or rare-gas atoms, HSE06's gap was 2 to 4.6 eV narrower than our G₀W₀'s and 3.8 narrower than one measured band gap, though 0.3 above one edge of absorption."}, "structure": {"cell": {"a": 8.41, "b": 6.684, "c": 7.09, "beta": 100.56}, "sites": [["N", "4e", 0.1313, 0.0386, 0.8097], ["H", "4e", 0.0672, 0.514, 0.1832], ["H", "4e", 0.1418, 0.1889, 0.7873], ["H", "4e", 0.279, 0.7142, 0.3288], ["H", "4e", 0.3111, 0.5256, 0.0341], ["H", "4e", 0.3608, -0.0113, 0.9746], ["H", "4e", 0.3926, 0.1805, 0.6755], ["H", "4e", 0.5009, 0.5467, 0.1893], ["Si", "2a", 0, 0, 0], ["C", "4e", 0.2949, 0.5525, 0.3329], ["C", "4e", 0.38, 0.0178, 0.6739], ["F", "4e", 0.0474, 0.745, 0.5121], ["F", "4e", 0.1595, 0.0491, 0.1762]], "relaxed_in": "r²SCAN+rVV10", "starting_structure": "a measured one from the Crystallography Open Database"}, "values": {"band_gap_eV": 8.96, "gap_type": "direct", "valence_top_at": "Γ", "conduction_bottom_at": "Γ", "least_direct_gap_eV": 8.96, "band_gap_with_spin_orbit_eV": 8.96}, "ground_state": {"method": "r²SCAN+rVV10", "program": "dft", "energy_above_hull_meV_per_atom": 49, "band_gap_eV": 7.68, "magnetic_order": "none"}, "notes_on_the_results": {"notes": ["Spin–orbit coupling doesn't change the gap in r²SCAN on this structure, and so is taken not to change HSE06's.", "The remaining notes are on the crystal's structure and ground state.", "Its volume ends 7% smaller than in the measured structure from which it began. The calculation leaves out thermal and zero-point expansion."]}, "run_times": {"this_property": ["HSE06 single point with band energies (50 atoms, 18 k-points, bands at 6 k-points): 22 s on 16 vCPUs (AMD EPYC).", "r²SCAN single point (50 atoms, 24 k-points): 10 s on 4 vCPUs (AMD EPYC).", "r²SCAN single point (50 atoms, 120 k-points): 12 s on 16 vCPUs (AMD EPYC).", "r²SCAN single point with band energies, 2 runs (50 atoms, 24 k-points): 5 s (bands at 5 k-points) and 14 s (bands at 80 k-points) on 16 vCPUs (AMD EPYC).", "r²SCAN+SOC single point with band energies (50 atoms, 24 k-points, with a search for the band edges over many further k-points): 20 s on 16 vCPUs (AMD EPYC).", "Together these used 20 vCPU-minutes.", "Of these, the runs added for a study of the band edges with spin–orbit coupling (methods run: r²SCAN, r²SCAN+SOC) used 14 vCPU-minutes.", "A calculation may also rest on runs that weren't added for it."]}}